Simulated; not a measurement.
{"formula": "Nb0.5Al0.5B2", "space_group": "P6/mmm", "property": "random alloy", "of": {"alloy": "Nb1-xAlxB2", "x": 0.5}, "method": {"name": "r²SCAN on a special quasirandom cell of 60 atoms, at 0 K and without the entropy of mixing", "program": "The DFT code, and icet 4.0 for the arrangement", "known_error": "We have no test on such alloys, and in our tests on eight alloys of two metals, the mixing energy missed the measured or fitted one by 17 meV per atom on average, and by 48 in Cu–Au."}, "notes": ["Neither end member was found to have moments, and the cell was calculated without spin.", "The distances are means over each shared site's 12 nearest atoms.", "The formation energy is relative to fcc Al, bcc Nb and α-rhombohedral B."], "caution": "Some of these results are doubtful; see the notes after them.", "values": {"mixing_energy_meV_per_atom": 5.3, "interaction_parameter_eV_per_shared_site": 0.064, "formation_energy_eV_per_atom": -0.394, "density_g_per_cm3": 5.09, "volume_Å3_per_atom": 8.87, "volume_above_vegards_law_percent": 0.3, "mean_nearest_neighbour_distances_Å": {"Nb–B": 2.44, "Al–B": 2.41}}, "structure": {"cell": {"a": 3.014, "c": 3.381}, "sites": [[{"Nb": 0.5, "Al": 0.5}, "1a", 0, 0, 0], ["B", "2d", "1/3", "2/3", 0.5]], "relaxed_in": "r²SCAN", "starting_structure": "one between the relaxed NbB2 and AlB2, both begun in the structure of NbB2, which is a calculated one from the Materials Project"}, "ground_state": {"method": "r²SCAN", "program": "dft", "energy_above_hull_meV_per_atom": 38}, "notes_on_the_results": {"notes": ["Among measured and predicted phases the hull is of Nb5B12 (R-3m), Al23B50 (P-1) and Al, and lies 33 meV per atom below the end members in this structure, from which the mixing energy is taken.", "The mixing energy takes the end members on the cell's own k-points, and would be 5.2 meV per atom with them on their usual meshes. In our tests on small cells of metals, the k-points left errors of up to 4 meV per atom in the mixing energy.", "The structure is the supercell's average, in NbB2's symmetry, and the atoms lie up to 0.09 Å from its sites. A learned potential took the relaxation's first steps, and DFT finished it.", "Another structure of this formula, one from OQMD in space group P6/mmm, lies 16 meV per atom below the crystal. That structure has a formation energy of −0.410 eV per atom and 8.9 Å³ per atom, and is listed with 6 atoms in its primitive cell. On its own mesh of k-points, that structure's gap is zero in r²SCAN."]}, "run_times": {"this_property": ["r²SCAN single point, 10 runs (3 atoms): from 2 s (11×11×11 k-mesh, light settings) to 21 s (3,600 k-points) on 4 vCPUs (AMD EPYC), summing to 74 s.", "r²SCAN single point (60 atoms, 180 k-points): 1.8 min on 16 vCPUs (AMD EPYC).", "r²SCAN relaxation, 6 runs (3 atoms): from 4 s (1,584 k-points, 6 steps) to 13 s (9,680 k-points, 7 steps) on 4 vCPUs (AMD EPYC), summing to 46 s.", "r²SCAN relaxation (60 atoms, 80 k-points, 5 steps): 91 s on 16 vCPUs (AMD EPYC).", "r²SCAN single point with band energies, 2 runs (3 atoms, 2,028 k-points): 6 s (bands at 540 k-points) and 8 s (bands at 580 k-points) on 4 vCPUs (AMD EPYC).", "The learned potential PET-MAD, first guess at the structure, which DFT may not use (3 atoms): 11 s on 4 vCPUs (Intel Xeon).", "The learned potential PET-MAD, relaxations of the shaken end members, with the choice of their supercell (60 atoms): 23 s on 4 vCPUs (Intel Xeon).", "icet and the learned potential PET-MAD, search for a special quasirandom structure, and its relaxation to start DFT from (60 atoms): 25 s on 4 vCPUs (Intel Xeon).", "Together these used 66 vCPU-minutes.", "Its runs, timed or not, include those on its pure end members."]}}